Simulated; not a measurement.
{"step": "CH2NC* → CHNC* + H*", "face": "Ni(111)", "about": "Part of a network of reactions for the thermal atomic layer deposition of Ni on itself. The slab was cut from the crystal at rev-vdW-DF2's lattice (a = 3.497 Å), and is 6.1 Å thick, with its lowest 50% of atoms held. It's a magnet in rev-vdW-DF2, with up to 0.7 μB on an atom, and the learned potentials that proposed its structures take no spin. In rev-vdW-DF2's tests of this slab with Cl, CO and an adatom, a finer k-mesh than the energies' moved an energy of adsorption by up to 0.01 eV (0.8%), a wider cell (where the site was the same) by 0.007 eV (0.4%), and more held layers by 0.01 eV (0.6%), where the percentages are of those energies' mean size. r²SCAN+rVV10 makes the clean slab a stronger magnet than rev-vdW-DF2 does (0.81 μB an atom against 0.65), and can stand apart on it: counted from CH₄ and H₂, it puts a C atom 0.48 eV higher, against at most 0.13 on the pure metals without spin.", "method": "Plane-wave PAW DFT in our DFT code. rev-vdW-DF2 made the structures and vibrations, from starts that learned potentials proposed, and r²SCAN+rVV10, optB88-vdW and RPBE are single points on those structures. optB88-vdW is close kin to rev-vdW-DF2, so their agreement shows little, and RPBE has no dispersion, so it binds large fragments too weakly. A star marks what is adsorbed. Each fragment is alone in its cell on a clean face, where a film that grows is crowded and rough. Energies are electronic, with no zero-point energy unless they say so. The slab is Ni64, with its lowest 32 atoms held, in a cell of 0.85 nm² by 22.5 Å, with a dipole correction. Its k-mesh is 2×2 shifted for structures and 3×3 shifted for energies, which are extrapolated from a Gaussian smearing of 0.2 eV. Each energy had a search for lower electronic states. rev-vdW-DF2's also tested for a magnet, and the other methods have spin only where it found one. Wavenumbers are with the slab held still, so by the reduced mass the stretch of a bond to one of its atoms is too low, by up to about half where that atom is much the lighter. Reactants and products are each at their lowest found, and apart, from runs that aren't among those timed here. Atoms count as bonded within 1.22 times the sum of their covalent radii plus 0.1 Å, and hollows of different stacking aren't told apart.", "search": "The learned potential PET-MAD began 18 scans and 40 guesses with the bonds half made, and refined the lowest, which it also tried at 24 other places. Another learned potential climbed from 32 copies of the lowest tops. DFT tried 3 of the lowest paths, and a lower one may exist. Moves between sites and conformers are taken to be faster than the step. One calculator jumped between all these structures, which is the likely cause of any warning on its trajectory's energy.", "known_errors": ["Against 15 barriers of small molecules on Ru, Rh, Ir and NiAl, derived from measurements (three are those of functionals that match molecular beams, one of them RPBE), the mean absolute error was 0.41 eV (46% of the mean size) in rev-vdW-DF2, 0.50 (55%) in r²SCAN+rVV10, 0.35 (39%) in optB88-vdW and 0.16 (18%) in RPBE. On average rev-vdW-DF2 put the 7 from the gas 0.56 eV (77%) too low, the 5 splittings on the surface 0.29 eV (31%) too low and the 3 recombinations 0.28 eV (22%) too high. In rev-vdW-DF2, 29 differences between them of over 0.2 eV (0.87 on average) were 58% off, and 86% had the right sign. So rev-vdW-DF2 missed our pass mark (0.2 eV and 25%, with differences under 50% off and 85% right in sign). RPBE met it. Trends between faces are barely tested. No measured case had a halogen, a precursor or a large ligand, or was on Mo or a silicide.", "A random 162 steps were searched again on PET-MAD alone, about three times as hard and from another seed. In rev-vdW-DF2 its top was over 0.1 eV lower (about 14% of a typical barrier) in 24, and that much higher in 11. Only 10 of the lower ones were converged saddles that lead to the products, and those were at most 0.5 eV lower.", "As a test of the program alone, VASP made r²SCAN+rVV10 single points on the same structures for 1099 steps of smaller fragments without spin. Its barriers differed from our DFT code's by a mean 0.004 eV (0.6% of their mean size), and by at most 0.03."], "outcome": "The top is a saddle that was converged on DFT's forces, with a negative curvature along its mode. DFT relaxations from its two sides gave the structures before and after it. Those could stop at 0.05 eV/Å, so either may be a shelf and no true minimum.", "top_above_the_reactants_eV": {"rev-vdW-DF2": 0.7, "r²SCAN+rVV10": 0.5, "optB88-vdW": 0.85, "RPBE": 1.15, "range": "0.65 eV, 81% of their mean size (0.35 eV without RPBE)"}, "reaction_energy_eV": {"rev-vdW-DF2": 0.15, "r²SCAN+rVV10": 0.01, "optB88-vdW": 0.28, "RPBE": 0.62, "range": "0.61 eV, 230% of their mean size (0.27 eV without RPBE)", "signs": "too near zero to tell"}, "rates": {"about": "By transition-state theory, at kT/h over the highest in free energy of the top and the two sides, with no tunnelling, diffusion or count of equivalent paths. Where two fragments meet, a constant is per site, and is to be multiplied by both coverages. The adsorbate's atoms vibrate harmonically on a rigid slab, with imaginary modes and those under 50 cm⁻¹ raised to that, which understates the entropy of what is loosely bound.", "°C": [200, 300, 400], "forward": {"rev-vdW-DF2_zero_point_change_to_the_top_eV": -0.16, "rev-vdW-DF2_prefactor_over_the_top_at_300_°C_per_s": "5.7e+11", "log10_rate_constant_per_s": {"rev-vdW-DF2": [5.9, 7.0, 7.7], "r²SCAN+rVV10": [8.1, 8.7, 9.2], "optB88-vdW": [4.4, 5.7, 6.6], "RPBE": [1.2, 3.1, 4.4], "range": [6.9, 5.6, 4.8], "range_without_RPBE": [3.7, 3.0, 2.6]}}, "backward": {"rev-vdW-DF2_zero_point_change_to_the_top_eV": -0.01, "rev-vdW-DF2_prefactor_over_the_top_at_300_°C_per_s": "1.1e+13", "log10_rate_constant_per_s": {"rev-vdW-DF2": [7.2, 8.3, 9.0], "r²SCAN+rVV10": [7.9, 8.8, 9.5], "optB88-vdW": [7.0, 8.1, 8.9], "RPBE": [7.5, 8.5, 9.2], "range": [0.9, 0.7, 0.6], "range_without_RPBE": [0.9, 0.7, 0.6]}}}, "in_rev-vdW-DF2": {"apart": {"CH2NC*": "C to 3 Ni", "CHNC*": "C to 3 Ni (×2); N to 1 Ni", "H*": "H to 3 Ni"}, "along_the_path": {"before": {"eV_against_the_top_on_the_structures_mesh": -0.45, "parting_C3–H5_Å": 1.13, "bonded": "C to 3 Ni; N to 1 Ni; C to 2 Ni"}, "top": {"eV_against_the_top_on_the_structures_mesh": 0.0, "parting_C3–H5_Å": 1.67, "bonded": "C to 3 Ni (×2); N to 1 Ni; H to 1 Ni"}, "after": {"eV_against_the_top_on_the_structures_mesh": -0.56, "parting_C3–H5_Å": 2.82, "bonded": "C to 3 Ni (×2); N to 1 Ni; H to 3 Ni"}}, "at_the_top": {"bonds_to_the_slab_Å": {"C1–Ni(s)": [1.84, 1.85, 1.98], "N2–Ni(s)": [2.09], "C3–Ni(s)": [1.91, 2.15, 2.31], "H5–Ni(s)": [1.51]}, "own_bonds_Å": {"C1–N2": 1.31, "N2–C3": 1.39, "C3–H4": 1.1}, "bader_charge_e": -0.73, "bader_charges_e": {"C1": 0.19, "N2": -1.09, "C3": 0.14, "H4": 0.08, "H5": -0.04}, "work_function_eV": {"clean": 5.33, "with_it": 5.19}, "d_band_centre_of_the_bonded_atoms_when_clean_eV": -1.46, "moment_of_the_cell_μB": {"clean": 41.45, "with_it": 39.46}, "largest_move_of_a_slab_atom_Å": 0.15, "wavenumbers_cm-1": "836i 170 229 269 382 442 453 476 563 805 1013 1151 1304 1818 2992", "structure_Å": "C1 0.00 0.00 1.22; N2 0.29 -1.02 1.99; C3 1.30 -1.90 1.59; H4 1.52 -2.67 2.34; H5 2.73 -1.02 1.50; Ni(s) -1.32 0.70 0.15; Ni(s) -0.14 -1.57 0.02; Ni(s) 1.15 0.78 0.00; Ni(s) 1.16 -3.62 0.06; Ni(s) 2.41 -1.47 0.10"}}, "run_times": ["a search for a fragment's poses with the learned potential PET-MAD (69 atoms): 616 s on 16 vCPUs (Intel Xeon).", "a search for a step's saddles with the learned potential PET-MAD (69 atoms): 397 s on 16 vCPUs (Intel Xeon).", "rev-vdW-DF2 search for a saddle and its ends in our DFT code, with the learned potential PET-MAD choosing the steps, 2 runs (69 atoms): 415 to 1,932 s each on 16 vCPUs (AMD EPYC, Intel Xeon).", "rev-vdW-DF2 relaxation of a slab in our DFT code (64 atoms): 78 s on 16 vCPUs (AMD EPYC).", "rev-vdW-DF2 single point on a slab in our DFT code, with a search for lower electronic states, 3 runs (64 to 69 atoms): 145 to 395 s each on 16 vCPUs (AMD EPYC, Intel Xeon).", "r²SCAN+rVV10 single point on a slab in our DFT code, with a search for lower electronic states, 2 runs (64 to 69 atoms): 448 to 550 s each on 16 vCPUs (AMD EPYC, Intel Xeon).", "optB88-vdW single point on a slab in our DFT code, with a search for lower electronic states, 2 runs (64 to 69 atoms): 158 to 414 s each on 16 vCPUs (AMD EPYC, Intel Xeon).", "RPBE single point on a slab in our DFT code, with a search for lower electronic states, 2 runs (64 to 69 atoms): 121 to 316 s each on 16 vCPUs (AMD EPYC, Intel Xeon).", "searches for saddles and their ends with a learned potential, and not DFT (69 atoms): 19 s on one shared H100.", "rev-vdW-DF2 force constants of an adsorbate by finite differences in our DFT code (69 atoms): 808 s on 16 vCPUs (AMD EPYC)."]}